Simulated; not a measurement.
{"formula": "Sc2Co2Ga", "space_group": "Immm", "property": "magnetic moments under pressure", "method": {"name": "r²SCAN, from cells of slightly less and more volume with the shape and atoms relaxed, at 0 K", "program": "dft", "known_error": "In our tests of r²SCAN on three strongly magnetic metals, the net moment's fall with pressure was within 12% of the measured one in two of them, but three times too small in YFe₂, and in 29 crystals whose d ln m/d ln V was 1 or more, another meta-GGA found no magnetic order in half, and typically differed by a factor of two in the rest."}, "notes": ["The remaining notes are on the crystal's structure and ground state.", "r²SCAN puts the magnetic metals Cr, Fe and Co too low in energy beside many of their compounds, so one that has been made can seem unstable, most of all where that element is among its competing phases.", "r²SCAN can give a metal moments that are too large, or that the real one lacks, and can choose the wrong order."], "structure": {"cell": {"a": 4.039, "b": 5.122, "c": 7.586}, "sites": [["Sc", "4i", 0, 0, 0.2934], ["Co", "4g", 0, 0.2814, 0], ["Ga", "2b", 0, 0.5, 0.5]], "relaxed_in": "r²SCAN", "starting_structure": "a calculated one, made by putting other elements into a structure from the Materials Project or the Crystallography Open Database and relaxing it with the learned potential PET-OMat"}, "values": {"log_moment_slope_with_log_volume": 3.31, "hydrostatic_bulk_modulus_GPa": 114}, "ground_state": {"method": "r²SCAN", "program": "dft", "energy_above_hull_meV_per_atom": 62, "magnetic_order": "antiferromagnetic"}, "notes_on_the_results": {"notes": ["With 2% less and more volume (steps of 0.02 in ln V), and the shape and atoms relaxed, in the same magnetic order, the pressure changes by +2.39 and −2.18 GPa, which is a bulk modulus of 114 GPa. Each 1% of volume changes a by 0.24%, b by 0.29% and c by 0.46%.", "The integral of the spin density's size, which is 0.51 μB per atom, changes by −6.40% when squeezed and by +6.84% when stretched, so d ln m/d ln V is 3.31."]}, "run_times": {"this_property": ["r²SCAN relaxation in a fixed cell, 6 runs (20 atoms, 280 k-points, spin-polarised): from 68 s (1 step) to 2.6 min (4 steps) on 16 vCPUs (Intel Xeon), summing to 10 min."]}}